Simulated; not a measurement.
{"formula": "MnPt3Se8", "space_group": "R-3m", "property": "band gap and magnetic moments under pressure", "method": {"name": "r²SCAN+rVV10, from cells of slightly less and more volume with the shape and atoms relaxed, at 0 K", "program": "dft", "known_error": "In our tests of r²SCAN on nine mostly stiff crystals without moments, the gap's dE/d ln V was on average 1.0 eV from the measured one and its dE/dP 7 meV per GPa, though a soft crystal's error per GPa can be many times that, and those tests say nothing of a magnet's slopes."}, "notes": ["Its molecules, chains or layers are only weakly bound to one another, so the modulus, and any slope per GPa, is rough.", "The remaining notes are on the crystal's structure and ground state.", "r²SCAN+rVV10 can choose the wrong magnetic order, or give one to a crystal that really has none."], "caution": "Some of these results are doubtful; see the notes after them.", "structure": {"cell": {"a": 7.307, "c": 17.502}, "sites": [["Mn", "3a", 0, 0, 0], ["Pt", "9e", 0.5, 0, 0], ["Se", "6c", 0, 0, 0.2569], ["Se", "18h", 0.1659, 0.8341, 0.0774]], "relaxed_in": "r²SCAN+rVV10", "starting_structure": "a calculated one from the Alexandria database"}, "values": {"gap_slope_with_pressure_meV_per_GPa": null, "gap_slope_with_log_volume_eV": null, "least_direct_gap_slope_with_log_volume_eV": null, "log_moment_slope_with_log_volume": 0.23, "hydrostatic_bulk_modulus_GPa": 30.1}, "ground_state": {"method": "r²SCAN+rVV10", "program": "dft", "energy_above_hull_meV_per_atom": 28, "band_gap_eV": 0.1, "band_gap_with_spin_orbit_eV": 0.0, "magnetic_order": "antiferromagnetic"}, "notes_on_the_results": {"notes": ["With 1% less and more volume (steps of 0.01 in ln V), and the shape and atoms relaxed, in the same magnetic order, the pressure changes by +0.32 and −0.28 GPa, which is a bulk modulus of 30.1 GPa. Each 1% of volume changes a by 0.10% and c by 0.80%.", "The r²SCAN+rVV10 gap falls under 0.05 eV, which counts as none, when squeezed, so no slope is given. From the squeezed cell to the stretched one, the conduction bands begin 0.046, 0.103 and 0.157 eV above the top of the valence bands.", "The integral of the spin density's size, which is 0.37 μB per atom, changes by −0.23% when squeezed and by +0.22% when stretched, so d ln m/d ln V is 0.23.", "Spin–orbit coupling closes the gap in r²SCAN+rVV10, so these values, which leave it out, may be far off.", "The remaining notes are on the crystal's structure and ground state.", "Calculated moments can open a gap as narrow as this crystal's in one that is really a metal, as r²SCAN's do in TaSe₂, though a real gap may also be wider."]}, "run_times": {"this_property": ["r²SCAN+rVV10 relaxation in a fixed cell, 7 runs (24 atoms, 72 k-points, spin-polarised): from 43 s (1 step) to 2.4 min (4 steps) on 16 vCPUs, summing to 9.4 min.", "r²SCAN+rVV10 single point with band energies, 3 runs (24 atoms, 72 k-points, bands at 92 k-points, spin-polarised): 62 s to 2.2 min each on 16 vCPUs, summing to 5.0 min.", "Together these used 3.8 vCPU-hours."]}}